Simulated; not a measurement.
{"material": "Ni(001) on ScN(001) (rock salt structure)", "family": "metal films on covalent crystals", "design": {"metal": "Ni(001)", "substrate": "ScN(001)"}, "interface": "Ni(001) on ScN(001) (rock salt structure)", "metal_structure": "fcc", "model": "A clean film on a clean face, at 0 K. It is strained to a common cell with at least six of its atoms to a layer, and never to a smaller one or a multiple of that, even where the two lattices match, so it usually meets the face at many different sites. The work of adhesion is the work to part them, or twice the metal's surface energy if that is less. The contact angle follows from it by the Young–Dupré equation.", "method": "r²SCAN+rVV10 with PAW at 450 eV, in the DFT code. The learned potential PET-MAD searched for the face's reconstruction and the film's placing, and DFT relaxed the lowest that it found, with the ceramic's lower half held and the film's outer layers rigid. There is no dipole correction. Each material's crystal and surface energy, and an insulator's band edges, were calculated once beforehand, and aren't among this design's timed runs.", "check_against_measurements": {"summary": "This method failed its check. The work of adhesion was compared with published wetting, mostly read at second hand. Nearly all is of liquid drops, whose works were divided by 0.78, the median ratio of the liquids' measured tensions to the calculated surface energies. On 27 pairs, changes were 0.65 J/m² off, where 0.45 was allowed and predicting none gives 0.61, and the values were 0.7 J/m² too high on average, perhaps because the measured faces were oxidised. Changes of metal on one crystal were 0.44 off, against 0.70, and changes of crystal 0.92, against 0.36. The angle was not scored, and the height and the barrier are unchecked. Only six of the listed crystals were compared, and no film of Sb, Bi or a compound.", "properties": {}}, "warnings": ["A barrier below about 1 eV may be no barrier at all, since r²SCAN's Fermi level stops near its own conduction edge, which lies up to 0.8 eV below HSE06's.", "The pair was screened for reactions by a potential with no spin, which can miss this metal's."], "caution": "Some of these results are doubtful; see the notes after them.", "work_of_adhesion_J_per_m2": 2.12, "work_to_part_J_per_m2": 2.12, "work_to_part_before_sides_relax_J_per_m2": 2.79, "work_to_part_by_PET_MAD_J_per_m2": 1.9, "given_back_as_sides_relax_J_per_m2": {"film": 0.59, "ceramic": 0.08}, "contact_angle_degrees": 106, "metal_surface_energy_J_per_m2": 2.91, "ceramic_surface_energy_mean_of_both_faces_J_per_m2": 1.58, "first_layer_above_highest_ceramic_atom_angstrom": 2.1, "first_layer_to_nearest_ceramic_atom": {"Ni–Sc": {"least_angstrom": 2.5, "mean_angstrom": 2.64, "film_atoms": 13, "film_atoms_near_the_least": 13, "near_means_within_angstrom": 0.35}, "Ni–N": {"least_angstrom": 1.97, "mean_angstrom": 2.4, "film_atoms": 13, "film_atoms_near_the_least": 8, "near_means_within_angstrom": 0.35}}, "in_the_top_angstrom_of_a_cell_of_the_bare_face": "1 N and 1 Sc", "area_angstrom2": 80.6, "film_principal_strains": [0.0159, 0.0159], "angle_as_laid_between_film_shortest_in_plane_bond_and_face_shortest_repeat_degrees": 11.3, "k_mesh": [3, 3, 1], "electron_barrier_with_HSE06_edges_eV": -0.02, "ceramic_HSE06_gap_on_its_mesh_eV": 0.91, "barrier_range_over_the_middle_atoms_eV": 0.31, "barrier_definition": "The bulk's HSE06 conduction edge, lined up on the electrostatic potential at the slab's middle atoms, less the slab's r²SCAN+rVV10 Fermi level. The range is the span of those atoms' line-ups. That span is between single sites of a thin, relaxed slab, and isn't the mean's error. In 173 test designs the innermost atoms alone moved the mean by at most about 0.25 eV.", "bulk_HSE06_and_r2SCAN_edges_seconds_on_16_CPUs": 4, "crystals": ["ScN is indexed in Fm-3m, with a = 4.489 Å, as DFT relaxed it. It started from the Crystallography Open Database's entry 1539297, which PET-MAD relaxed first."], "structure_relaxed_by_PET_MAD": {"cell_angstrom": [[6.349, 6.349, 0.0], [-6.349, 6.349, 0.0], [0.0, 0.0, 24.922]], "elements": ["Sc", "Sc", "Sc", "Sc", "Sc", "Sc", "Sc", "Sc", "N", "N", "N", "N", "N", "N", "N", "N", "Sc", "Sc", "Sc", "Sc", "Sc", "Sc", "Sc", "Sc", "N", "N", "N", "N", "N", "N", "N", "N", "Sc", "Sc", "Sc", "Sc", "Sc", "Sc", "Sc", "Sc", "N", "N", "N", "N", "N", "N", "N", "N", "Sc", "Sc", "Sc", "Sc", "Sc", "Sc", "Sc", "Sc", "N", "N", "N", "N", "N", "N", "N", "N", "Ni", "Ni", "Ni", "Ni", "Ni", "Ni", "Ni", "Ni", "Ni", "Ni", "Ni", "Ni", "Ni", "Ni", "Ni", "Ni", "Ni", "Ni", "Ni", "Ni", "Ni", "Ni", "Ni", "Ni", "Ni", "Ni", "Ni", "Ni", "Ni", "Ni", "Ni", "Ni", "Ni", "Ni", "Ni", "Ni", "Ni", "Ni", "Ni", "Ni", "Ni", "Ni", "Ni", "Ni", "Ni", "Ni", "Ni", "Ni", "Ni", "Ni", "Ni", "Ni"], "positions_angstrom": [[-1.587, 4.761, 5.506], [-1.587, 7.936, 5.506], [-4.761, 7.936, 5.506], [1.587, 4.761, 5.506], [1.587, 7.936, 5.506], [-4.761, 4.761, 5.506], [-1.587, 11.11, 5.506], [-1.587, 1.587, 5.506], [-3.174, 3.175, 5.5], [-3.174, 6.349, 5.5], [-0.0, 0.0, 5.5], [-0.0, 3.175, 5.5], [-0.0, 6.349, 5.5], [-0.0, 9.523, 5.5], [3.174, 3.175, 5.5], [3.174, 6.349, 5.5], [-3.174, 3.174, 7.69], [-3.174, 6.349, 7.69], [0.0, 0.0, 7.69], [-0.0, 3.174, 7.69], [-0.0, 6.349, 7.69], [-0.0, 9.523, 7.69], [3.174, 3.174, 7.69], [3.174, 6.349, 7.69], [-1.587, 4.762, 7.69], [-1.587, 7.936, 7.69], [1.587, 1.587, 7.69], [1.587, 4.762, 7.69], [1.587, 7.936, 7.69], [-4.762, 4.762, 7.69], [4.762, 4.762, 7.69], [-1.587, 1.587, 7.69], [-1.592, 4.756, 9.913], [-1.596, 7.936, 9.944], [1.596, 1.588, 9.943], [1.592, 4.767, 9.913], [1.565, 7.942, 9.932], [-4.765, 4.75, 9.962], [4.766, 4.774, 9.961], [-1.564, 1.582, 9.932], [-3.173, 3.155, 9.922], [-3.185, 6.344, 9.928], [0.014, -0.004, 9.956], [0.01, 3.172, 9.902], [-0.011, 6.352, 9.902], [-0.014, 9.53, 9.956], [3.186, 3.181, 9.927], [3.174, 6.37, 9.92], [-3.119, 3.126, 12.099], [-3.174, 6.319, 12.126], [-6.327, 6.369, 12.193], [0.035, 3.211, 12.087], [-0.033, 6.312, 12.085], [-0.022, 9.506, 12.193], [-3.174, 9.556, 12.126], [3.121, 6.395, 12.097], [-1.578, 4.726, 12.087], [-1.614, 7.882, 12.163], [1.615, 1.642, 12.161], [1.579, 4.796, 12.086], [1.523, 7.912, 12.163], [-4.706, 4.693, 12.175], [4.706, 4.831, 12.178], [-1.522, 1.611, 12.168], [4.133, 15.711, 14.534], [-0.112, 12.302, 14.656], [-2.242, 11.614, 14.07], [1.616, 15.012, 14.078], [-0.923, 14.571, 14.093], [-3.162, 14.261, 14.413], [-5.407, 13.993, 14.086], [1.483, 17.586, 14.013], [-1.485, 17.339, 14.013], [-4.12, 16.961, 14.058], [0.121, 9.899, 14.659], [-1.609, 19.896, 14.08], [2.227, 12.851, 14.541], [-0.694, 8.286, 16.041], [1.312, 11.332, 16.14], [-1.304, 10.871, 16.139], [3.179, 14.281, 16.049], [0.7, 13.922, 16.039], [-1.747, 13.308, 16.022], [-4.155, 12.735, 15.903], [2.593, 16.703, 15.946], [0.189, 16.262, 15.753], [-2.187, 15.82, 15.899], [-4.587, 15.243, 16.017], [-0.184, 18.646, 15.756], [-2.587, 18.201, 15.951], [4.155, 15.742, 17.689], [-0.24, 12.323, 17.689], [-2.682, 11.835, 17.689], [1.713, 15.253, 17.689], [-0.729, 14.765, 17.689], [-3.171, 14.277, 17.689], [-5.612, 13.788, 17.689], [1.225, 17.695, 17.689], [-1.217, 17.207, 17.689], [-3.659, 16.718, 17.689], [0.248, 9.881, 17.689], [-1.706, 19.648, 17.689], [2.201, 12.812, 17.689], [-0.729, 8.416, 19.422], [1.225, 11.346, 19.422], [-1.217, 10.858, 19.422], [3.178, 14.276, 19.422], [0.736, 13.788, 19.422], [-1.706, 13.3, 19.422], [-4.147, 12.812, 19.422], [2.69, 16.718, 19.422], [0.248, 16.23, 19.422], [-2.194, 15.742, 19.422], [-4.636, 15.253, 19.422], [-0.24, 18.672, 19.422], [-2.682, 18.183, 19.422]]}, "structure_relaxed_by_DFT": {"cell_angstrom": [[6.349, 6.349, 0.0], [-6.349, 6.349, 0.0], [0.0, 0.0, 24.922]], "elements": ["Sc", "Sc", "Sc", "Sc", "Sc", "Sc", "Sc", "Sc", "N", "N", "N", "N", "N", "N", "N", "N", "Sc", "Sc", "Sc", "Sc", "Sc", "Sc", "Sc", "Sc", "N", "N", "N", "N", "N", "N", "N", "N", "Sc", "Sc", "Sc", "Sc", "Sc", "Sc", "Sc", "Sc", "N", "N", "N", "N", "N", "N", "N", "N", "Sc", "Sc", "Sc", "Sc", "Sc", "Sc", "Sc", "Sc", "N", "N", "N", "N", "N", "N", "N", "N", "Ni", "Ni", "Ni", "Ni", "Ni", "Ni", "Ni", "Ni", "Ni", "Ni", "Ni", "Ni", "Ni", "Ni", "Ni", "Ni", "Ni", "Ni", "Ni", "Ni", "Ni", "Ni", "Ni", "Ni", "Ni", "Ni", "Ni", "Ni", "Ni", "Ni", "Ni", "Ni", "Ni", "Ni", "Ni", "Ni", "Ni", "Ni", "Ni", "Ni", "Ni", "Ni", "Ni", "Ni", "Ni", "Ni", "Ni", "Ni", "Ni", "Ni", "Ni", "Ni"], "positions_angstrom": [[-1.587, 4.761, 5.506], [-1.587, 7.936, 5.506], [-4.761, 7.936, 5.506], [1.587, 4.761, 5.506], [1.587, 7.936, 5.506], [-4.761, 4.761, 5.506], [-1.587, 11.11, 5.506], [-1.587, 1.587, 5.506], [-3.174, 3.175, 5.5], [-3.174, 6.349, 5.5], [-0.0, 0.0, 5.5], [-0.0, 3.175, 5.5], [-0.0, 6.349, 5.5], [-0.0, 9.523, 5.5], [3.174, 3.175, 5.5], [3.174, 6.349, 5.5], [-3.174, 3.174, 7.69], [-3.174, 6.349, 7.69], [0.0, 0.0, 7.69], [0.0, 3.174, 7.69], [0.0, 6.349, 7.69], [0.0, 9.523, 7.69], [3.174, 3.174, 7.69], [3.174, 6.349, 7.69], [-1.587, 4.762, 7.69], [-1.587, 7.936, 7.69], [1.587, 1.587, 7.69], [1.587, 4.762, 7.69], [1.587, 7.936, 7.69], [-4.762, 4.762, 7.69], [4.762, 4.762, 7.69], [-1.587, 1.587, 7.69], [-1.589, 4.756, 9.91], [-1.595, 7.938, 9.939], [1.596, 1.585, 9.94], [1.59, 4.766, 9.91], [1.571, 7.941, 9.925], [-4.766, 4.752, 9.956], [4.767, 4.77, 9.956], [-1.57, 1.581, 9.925], [-3.17, 3.153, 9.941], [-3.183, 6.344, 9.95], [0.012, -0.004, 9.98], [0.01, 3.171, 9.92], [-0.01, 6.351, 9.92], [-0.011, 9.527, 9.98], [3.184, 3.178, 9.949], [3.171, 6.369, 9.942], [-3.114, 3.138, 12.111], [-3.167, 6.317, 12.144], [-6.336, 6.373, 12.21], [0.034, 3.208, 12.095], [-0.032, 6.314, 12.094], [-0.011, 9.498, 12.21], [-3.179, 9.555, 12.143], [3.116, 6.384, 12.112], [-1.566, 4.727, 12.11], [-1.61, 7.877, 12.194], [1.612, 1.646, 12.193], [1.568, 4.794, 12.11], [1.531, 7.906, 12.196], [-4.696, 4.694, 12.191], [4.698, 4.828, 12.191], [-1.53, 1.615, 12.198], [4.126, 15.7, 14.582], [-0.112, 12.304, 14.682], [-2.234, 11.591, 14.103], [1.629, 15.042, 14.151], [-0.91, 14.593, 14.16], [-3.169, 14.281, 14.481], [-5.428, 13.972, 14.155], [1.438, 17.6, 14.069], [-1.431, 17.313, 14.069], [-4.109, 16.973, 14.103], [0.12, 9.909, 14.682], [-1.622, 19.867, 14.153], [2.23, 12.862, 14.583], [-0.695, 8.316, 16.093], [1.304, 11.341, 16.185], [-1.296, 10.871, 16.184], [3.178, 14.281, 16.11], [0.702, 13.897, 16.093], [-1.735, 13.297, 16.068], [-4.149, 12.753, 15.968], [2.617, 16.719, 16.004], [0.206, 16.252, 15.846], [-2.192, 15.809, 15.969], [-4.606, 15.263, 16.067], [-0.199, 18.657, 15.846], [-2.609, 18.191, 16.005], [4.155, 15.745, 17.767], [-0.24, 12.327, 17.767], [-2.682, 11.838, 17.767], [1.713, 15.257, 17.767], [-0.729, 14.768, 17.767], [-3.171, 14.28, 17.767], [-5.612, 13.792, 17.767], [1.225, 17.699, 17.767], [-1.217, 17.21, 17.767], [-3.659, 16.722, 17.767], [0.248, 9.885, 17.767], [-1.706, 19.652, 17.767], [2.201, 12.815, 17.767], [-0.729, 8.42, 19.5], [1.225, 11.35, 19.5], [-1.217, 10.862, 19.5], [3.178, 14.28, 19.5], [0.736, 13.792, 19.5], [-1.706, 13.303, 19.5], [-4.147, 12.815, 19.5], [2.69, 16.722, 19.5], [0.248, 16.234, 19.5], [-2.194, 15.745, 19.5], [-4.636, 15.257, 19.5], [-0.24, 18.675, 19.5], [-2.682, 18.187, 19.5]]}, "notes_on_the_results": {"known_limit": "The size of a negative barrier is unsure. Such a value says only that this method finds no barrier, with r²SCAN+rVV10's Fermi level above even HSE06's bulk conduction edge. Electrons can then enter the ceramic and bend its bands over 1 to 3 nm, so the value depends on the depth at which it's read, which here is the middle of a thin slab. On TiO₂ and titanates, and less so on NaTaO₃ and WO₃, a negative value may come more from the line-up than from bending, as it depends on which atoms place the edge. Which atoms place the edge correctly wasn't established.", "warnings": ["With so narrow a gap in HSE06, the slab probably has next to none in r²SCAN, so the barrier means little."]}, "run_times": ["search of a film's placings with PET-MAD (116 atoms): 71 s on 16 vCPUs (AMD EPYC).", "r²SCAN+rVV10 relaxation of a slab (116 atoms): 532 s on 60 vCPUs (Intel Xeon).", "r²SCAN+rVV10 relaxation of a slab, 4 runs (52 to 64 atoms): 113 to 2,917 s each on 16 vCPUs (Intel Xeon).", "r²SCAN+rVV10 levels of a slab (116 atoms): 164 s on 60 vCPUs (Intel Xeon)."]}